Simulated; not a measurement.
{"formula": "KCr4VSe8", "space_group": "P-1", "property": "electric field gradients and quadrupole couplings", "method": {"name": "r²SCAN", "program": "dft", "known_error": "In our tests on 74 crystals, none a known magnet or with a U, 83 quadrupole couplings lay typically 10% from the measured ones, but small ones can be far off, and in four salts with nearly degenerate d orbitals Fe's Mössbauer splittings were mostly 1.6 to 3 times too large."}, "notes": ["The gradients are for atoms at rest. Vzz is the tensor's principal value of largest size. A coupling is the size of eQVzz/h, for the isotope's tabulated quadrupole moment Q (Stone, IAEA, INDC(NDS)-0833, 2021). A site's number counts its element's sites in the structure's order.", "The gradients are those of the magnetic state, whose order, uneven filling of the orbitals or slight distortion can give a site a gradient or an asymmetry that the structure's symmetry forbids. Where it makes a site's atoms differ, the largest is given. An NQR line leaves out the hyperfine field of that order, which would split it.", "The remaining notes are on the crystal's structure and ground state.", "r²SCAN can choose the wrong magnetic order, or give one to a crystal that really has none."], "caution": "Some of these results are doubtful; see the notes after them.", "values": {"sites": {"K": {"Vzz_1e21_V_per_m2": 1.54, "asymmetry": 0.82, "isotope": "39K", "quadrupole_coupling_size_MHz": 2.24, "highest_NQR_line_MHz": 1.24}, "Cr1": {"Vzz_1e21_V_per_m2": -0.57, "asymmetry": 0.88, "isotope": "53Cr", "quadrupole_coupling_size_MHz": 2.07, "highest_NQR_line_MHz": 1.16}, "Cr2": {"Vzz_1e21_V_per_m2": -1.83, "asymmetry": 0.25, "isotope": "53Cr", "quadrupole_coupling_size_MHz": 6.65, "highest_NQR_line_MHz": 3.36}, "V": {"Vzz_1e21_V_per_m2": -6.56, "asymmetry": 0.33, "Vzz_axis": "towards a neighbouring Se", "isotope": "51V", "quadrupole_coupling_size_MHz": 8.24, "highest_NQR_line_MHz": 1.75}, "Se1": {"Vzz_1e21_V_per_m2": -7.76, "asymmetry": 0.37}, "Se2": {"Vzz_1e21_V_per_m2": -4.47, "asymmetry": 0.35}, "Se3": {"Vzz_1e21_V_per_m2": -4.86, "asymmetry": 0.84}, "Se4": {"Vzz_1e21_V_per_m2": -7.13, "asymmetry": 0.86}}}, "structure": {"cell": {"a": 3.691, "b": 9.124, "c": 9.581, "alpha": 104.71, "beta": 100.29, "gamma": 90.13}, "sites": [["K", "1a", 0, 0, 0], ["Cr", "2i", 0.1632, 0.475, 0.3155], ["Cr", "2i", 0.2076, 0.835, 0.4092], ["V", "1e", 0.5, 0.5, 0], ["Se", "2i", 0.0784, 0.6549, 0.1527], ["Se", "2i", 0.2612, 0.3453, 0.5245], ["Se", "2i", 0.3243, 0.0113, 0.6603], ["Se", "2i", 0.4056, 0.6779, 0.8296]], "relaxed_in": "r²SCAN", "starting_structure": "a calculated one, made by putting other elements into a structure from the Materials Project or the Crystallography Open Database and relaxing it with the learned potential PET-OMat"}, "ground_state": {"method": "r²SCAN", "program": "dft", "energy_above_hull_meV_per_atom": null, "magnetic_order": "ferromagnetic"}, "notes_on_the_results": {"notes": ["By Löwdin's projections, V's d orbitals hold 3.66 electrons, and dxy + dx²−y² − (dxz + dyz)/2 − dz² is −0.54, with z along the axis of Vzz. These counts move charge from anions to cations, so they compare only between sites with like neighbours, and to about 0.03 electron. A positive imbalance makes Vzz more positive, but uneven p orbitals, which aren't counted, often outweigh it.", "Where the asymmetry is near 1, Vzz's sign and axis say little.", "The remaining notes are on the crystal's structure and ground state.", "The crystal's relaxation began in space group C2/m with 14 atoms in the primitive cell, and didn't keep that symmetry.", "Without a U, the gap in r²SCAN of a compound with moments on an open d shell can be several times too narrow.", "The d electrons can settle in several states here, and a plain start needn't reach the lowest. So after a first relaxation and search of the magnetic orders, the DFT code searched for it, on coarse settings and with no symmetry imposed. The r²SCAN structure and order were then found again, starting from that search's orbitals. A lower state may still exist, as in a larger cell. The crystal isn't compared with competing phases, since their orbitals weren't searched in that way."]}, "run_times": {"this_property": ["r²SCAN single point with electric field gradients (14 atoms, 144 k-points, spin-polarised): 5.3 min on 4 vCPUs (Intel Xeon).", "r²SCAN single point (14 atoms, 144 k-points, spin-polarised): 5.9 min on 4 vCPUs (Intel Xeon).", "Together these used 45 vCPU-minutes."]}}